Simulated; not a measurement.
{"formula": "NaAsSe2", "space_group": "Pbca", "property": "relaxed structure and ground state", "method": {"name": "LAK", "program": "VASP 6.6.1", "in_general": "The crystal is relaxed with density functional theory in VASP, a plane-wave PAW code, using LAK, a meta-GGA functional, with spin. DFT starts from a learned potential's guess (PET-MAD or PET-OMat) where that lies near the starting structure, and from the starting structure too where the guess goes far. A few collinear magnetic orders are tried wherever a moment survives, and the relaxation keeps the starting symmetry unless such an order lowers it. All this is at 0 K, for perfectly ordered crystals, without zero-point energy, spin–orbit coupling, a Hubbard U or long-range dispersion forces. VASP gives the energies, forces and stresses, and our own optimiser moves the atoms and the cell, with the stress corrected for the finite cutoff."}, "values": {"volume_Å3_per_atom": 27.52, "density_g_per_cm3": 3.86, "formation_energy_eV_per_atom": -0.641, "band_gap_eV": 1.35, "least_direct_gap_eV": 1.35, "magnetic_order": "none"}, "structure": {"cell": {"a": 5.952, "b": 24.543, "c": 12.059}, "sites": [["Na", "8c", 0.2315, 0.2522, 0.1247], ["Na", "8c", 0.2368, 0.4976, 0.625], ["As", "8c", 0.208, 0.6073, 0.8554], ["As", "8c", 0.2595, 0.1431, 0.3552], ["Se", "8c", 0.1701, 0.1265, 0.156], ["Se", "8c", 0.2327, 0.2379, 0.3743], ["Se", "8c", 0.2029, 0.1236, 0.6561], ["Se", "8c", 0.2372, 0.5126, 0.8747]], "relaxed_in": "LAK", "starting_structure": "a measured one from the Crystallography Open Database", "before_relaxation": {"space_group": "Pbca", "cell": {"a": 5.83, "b": 24.27, "c": 11.82}, "sites": [["Na", "8c", 0.199, 0.2481, 0.1247], ["Na", "8c", 0.2401, 0.5007, 0.6266], ["As", "8c", 0.2122, 0.6122, 0.8565], ["As", "8c", 0.2252, 0.1385, 0.3559], ["Se", "8c", 0.1426, 0.1219, 0.1553], ["Se", "8c", 0.2031, 0.2331, 0.3734], ["Se", "8c", 0.2068, 0.1284, 0.6553], ["Se", "8c", 0.2405, 0.5182, 0.8761]]}}, "measured": ["Measured at an unlisted temperature: a = 5.830 Å, b = 24.270 Å and c = 11.820 Å (Eisenmann and Schäfer, Zeitschrift für anorganische und allgemeine Chemie 456, 87, 1979; COD 1527333). The relaxed volume is 5.3% larger. In the measured cell, the relaxed fractional coordinates put every atom within 0.23 Å of its measured place."], "notes_on_the_results": {"notes": ["Relaxed NaAsSe₂: space group Pbca, 64 atoms in the primitive cell, 27.52 Å³ per atom, 3.86 g/cm³", "Neighbours: Na1 and Na2 have 6 Se at 2.99 to 3.13 Å [NaSe₆ octahedron, angles 76 to 104°]. As1 and As2 have 3 Se at 2.34 to 2.49 Å [AsSe₃ trigonal pyramid]. Se1 and Se3 have 2 As at 2.48 to 2.49 Å (104° apart) and 2 Na at 3.08 to 3.13 Å. Se2 and Se4 have 1 As at 2.34 Å and 4 Na at 2.99 to 3.03 Å.", "Formation energy: −0.641 eV per atom, from bcc Na (space group Im-3m), grey As (space group R-3m) and trigonal Se (space group P3_121).", "Magnetism: no moments survive from a start with parallel spins.", "Band gap (LAK): 1.35 eV, direct, at Γ."]}, "run_times": {"this_calculation": ["The learned potential PET-MAD, first guess at the structure, which DFT may not use (64 atoms): 12 s on 4 vCPUs (Intel Xeon).", "VASP, LAK single point, 2 runs (64 atoms): 25 min (12 k-points) and 29 min (6 k-points, spin-polarised, light settings) on 16 vCPUs (Intel Xeon).", "The learned potential PET-OMat, finite-difference Hessian to precondition DFT's relaxation (64 atoms): 14 s on 4 vCPUs (Intel Xeon).", "VASP, LAK relaxation (64 atoms, 6 k-points, 15 steps): 2.2 h on 32 vCPUs (AMD EPYC).", "VASP, LAK single point with band energies (64 atoms, 8 k-points, bands at 53 k-points): 58 min on 32 vCPUs (AMD EPYC).", "Together these used 116 vCPU-hours."]}}